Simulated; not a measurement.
{"fragment": "SiBrI3", "formula": "SiBrI3", "face": "TiSi(210)", "about": "Part of a network of reactions for the thermal atomic layer deposition of TiSi on itself. The slab was cut from the crystal at rev-vdW-DF2's lattice (a = 6.520, b = 3.632, c = 4.994 Å), and is 8.2 Å thick, with its lowest 56% of atoms held and Si outermost. In rev-vdW-DF2 it had the lowest surface energy of 38 endings of 9 low-index faces that aren't polar, each in its smallest cell, at chemical potentials midway between those of the film's equilibria with its two neighbouring solids. In rev-vdW-DF2's tests of this slab with Cl, CO and an adatom, a finer k-mesh than the energies' moved an energy of adsorption by up to 0.005 eV (0.3%), a wider cell (where the site was the same) by 0.006 eV (0.4%), and more held layers by 0.03 eV (1.6%), where the percentages are of those energies' mean size.", "method": "Plane-wave PAW DFT. rev-vdW-DF2 made the structures and vibrations, from starts that learned potentials proposed, and r²SCAN+rVV10, optB88-vdW and RPBE are single points on those structures. optB88-vdW is close kin to rev-vdW-DF2, so their agreement shows little, and RPBE has no dispersion, so it binds large fragments too weakly. A star marks what is adsorbed. Each fragment is alone in its cell on a clean face, where a film that grows is crowded and rough. Energies are electronic, with no zero-point energy unless they say so. The slab is Ti32Si32, with its lowest 36 atoms held, in a cell of 0.97 nm² by 27.5 Å, with a dipole correction. Its k-mesh is 2×2 shifted for structures and 3×3 shifted for energies, which are extrapolated from a Gaussian smearing of 0.2 eV. Each energy had a search for lower electronic states. rev-vdW-DF2's also tested for a magnet, and the other methods have spin only where it found one. Free molecules and solids were relaxed in rev-vdW-DF2 too, in cells and meshes of their own, and each method has one cutoff for them and the slab. Atoms count as bonded within 1.22 times the sum of their covalent radii plus 0.1 Å, and hollows of different stacking aren't told apart. Wavenumbers are with the slab held still, so by the reduced mass the stretch of a bond to one of its atoms is too low, by up to about half where that atom is much the lighter.", "search": "The learned potential PET-MAD relaxed 112 starts, which were made by bringing the free molecule down onto the face, and as that could put its centre on the slab, 72 more that were docked. It then tried 96 changes to the lowest. Another learned potential relaxed 144 more starts. DFT relaxed 5 of the proposed structures.", "known_errors": ["Against 9 binding energies of H, O and small molecules on Ru, Rh and Ir, derived from measurements, the mean absolute error was 0.33 eV (29% of the mean size) in rev-vdW-DF2, 0.49 (43%) in r²SCAN+rVV10, 0.33 (29%) in optB88-vdW and 0.29 (25%) in RPBE. In rev-vdW-DF2, all of them were too strong. RPBE's error is mostly that of NH₃ and two alkanes, which it binds too weakly or not at all. In rev-vdW-DF2, 7 differences between them of over 0.2 eV (0.61 on average) were 25% off, and 100% had the right sign. So rev-vdW-DF2 missed our pass mark (0.2 eV and 25%, with differences under 50% off and 85% right in sign). Trends between faces are barely tested. No measured case had a halogen, a precursor or a large ligand, or was on Mo or a compound.", "A random 75 early fragments were searched again, about three times as hard and from another seed. In rev-vdW-DF2 that found a state over 0.1 eV lower (3% of a mean formation energy) in 6 of them, by at most 0.8 eV. The larger ones among them had had about 50 to 65 starts on PET-MAD, where later ones have 112."], "first_starts_that_became_something_else_on_PET-MAD": {"SiBrI2* + I*": 40, "SiBrI* + 2 I*": 17, "SiI3* + Br*": 2, "SiI2* + Br* + I*": 1}, "adsorption_energy_eV": {"reaction": "SiBrI3(g) → SiBrI3*", "rev-vdW-DF2": -2.39, "r²SCAN+rVV10": -2.2, "optB88-vdW": -2.52, "RPBE": -0.85, "range": "1.67 eV, 84% of their mean size (0.32 eV without RPBE)", "signs": "agree"}, "formation_energy_eV": {"reaction": "HBr(g) + SiH4(g) + 3 HI(g) → SiBrI3* + 4 H2(g)", "rev-vdW-DF2": -5.13, "r²SCAN+rVV10": -5.04, "optB88-vdW": -5.33, "RPBE": -3.24, "range": "2.09 eV, 45% of their mean size (0.29 eV without RPBE)", "signs": "agree"}, "desorption": {"about": "Whole, by detailed balance with an ideal gas, assuming that every collision sticks with no barrier, on 15 sites a nm². It may react sooner. The adsorbate's atoms vibrate harmonically on a rigid slab, with imaginary modes and those under 50 cm⁻¹ raised to that, which understates the entropy of what is loosely bound.", "°C": [200, 300, 400], "rev-vdW-DF2_zero_point_change_on_adsorbing_eV": -0.02, "free_energy_of_adsorption_at_10_Pa_eV": {"rev-vdW-DF2": [-1.08, -0.82, -0.57], "r²SCAN+rVV10": [-0.89, -0.63, -0.38], "optB88-vdW": [-1.21, -0.95, -0.69], "RPBE": [0.46, 0.72, 0.97]}, "log10_rate_constant_per_s": {"rev-vdW-DF2": [-8.0, -3.7, -0.8], "r²SCAN+rVV10": [-5.9, -2.0, 0.7], "optB88-vdW": [-9.3, -4.8, -1.7], "RPBE": [8.4, 9.8, 10.8], "range": [17.7, 14.6, 12.5], "range_without_RPBE": [3.4, 2.8, 2.4]}}, "in_rev-vdW-DF2": {"bonded": "Si to 1 Si; I to 1 Ti (×3)", "bonds_to_the_slab_Å": {"Si2–Si(s)": [2.69], "I3–Ti(s)": [2.8], "I4–Ti(s)": [2.73], "I5–Ti(s)": [2.79]}, "own_bonds_Å": {"Br1–Si2": 2.31, "Si2–I3": 2.75, "Si2–I4": 2.98, "Si2–I5": 2.86}, "bader_charge_e": -0.88, "bader_charges_e": {"Br1": -0.59, "Si2": 0.93, "I3": -0.4, "I4": -0.41, "I5": -0.4}, "work_function_eV": {"clean": 4.59, "with_it": 5.32}, "d_band_centre_of_the_bonded_atoms_when_clean_eV": 0.99, "largest_move_of_a_slab_atom_Å": 0.19, "wavenumbers_cm-1": "21 27 29 34 42 57 63 73 90 95 98 115 172 198 353", "poses_and_their_eV_above_it_on_the_structures_mesh": [["Si to 1 Si; I to 1 Ti (×3)", 0.0], ["Si to 1 Si; I to 1 Ti (×2); I to 1 Si and 2 Ti", 0.09], ["Br to 1 Ti; Si to 1 Si; I to 1 Ti; I to 1 Si and 2 Ti", 0.09], ["Br to 2 Ti; Si to 1 Si; I to 1 Ti (×2)", 0.18]], "structure_Å": "Br1 0.00 0.00 4.93; Si2 0.13 -0.08 2.63; I3 2.75 -0.93 2.52; I4 -2.36 -1.71 2.46; I5 0.47 2.75 2.43; Si(s) 0.08 -0.81 0.04; Ti(s) 2.75 -0.81 -0.27; Ti(s) -2.22 -1.91 -0.25; Ti(s) 0.44 3.59 -0.23"}, "doubts": ["Some of these results are doubtful; see the notes after them."], "notes_on_the_results": {"doubts": ["In DFT 1 of its 5 starts didn't stay whole, and the lowest of those became SiI* + Br* + 2 I*, so this minimum may be a high and short-lived one, whose energy is no guide to how strongly the face binds it."]}, "run_times": ["a search for a fragment's poses with the learned potential PET-MAD (69 atoms): 904 s on 16 vCPUs (AMD EPYC).", "relaxations with a learned potential, and not DFT (69 atoms): 24 s on one shared H100.", "rev-vdW-DF2 relaxation of a slab, 6 runs (64 to 69 atoms): 40 to 497 s each on 16 vCPUs (AMD EPYC, Intel Xeon).", "rev-vdW-DF2 single point on a slab, with a search for lower electronic states, 4 runs (64 to 69 atoms): 33 to 344 s each on 16 vCPUs (AMD EPYC, Intel Xeon).", "r²SCAN+rVV10 single point on a slab, with a search for lower electronic states, 2 runs (64 to 69 atoms): 89 to 121 s each on 16 vCPUs (AMD EPYC).", "optB88-vdW single point on a slab, with a search for lower electronic states, 2 runs (64 to 69 atoms): 41 to 43 s each on 16 vCPUs (AMD EPYC, Intel Xeon).", "RPBE single point on a slab, with a search for lower electronic states, 2 runs (64 to 69 atoms): 33 to 53 s each on 16 vCPUs (AMD EPYC).", "rev-vdW-DF2 force constants of an adsorbate by finite differences in the DFT code (69 atoms): 322 s on 16 vCPUs (AMD EPYC)."]}